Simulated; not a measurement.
{"reaction": "SeMe(NHMe) → SeMe + NHMe", "what": "Loss of NHMe from methyl(methylamido)selenium as a radical, in the gas", "ligands": {"Me": "methyl", "NHMe": "methylamido"}, "about": "Each species is calculated as one uncharged molecule in vacuum, in its lowest form found, whatever its form in a real solid, liquid or vapour. Molecules are chosen to fill series, and some have never been made.", "series": ["Loss of NHMe from MMe(NHMe) as a radical, in the gas", "Loss of X from SeMeX as a radical, in the gas", "Loss of NHMe from Se(NHMe)Z as a radical, in the gas"], "method": {"program": "The DFT code, in Gaussian basis sets, with all electrons and scalar relativity (X2C).", "structures": "Shapes, conformers and spins were searched with the learned potential OrbMol-v2. The lowest few of each spin were then relaxed in PBE0-D3(BJ), which also gave the harmonic vibrations. That used x2c-TZVPPall on C and H, and the energies' basis on other atoms.", "energies": "Single points on those structures, each with a search for lower electronic states, in x2c-TZVPPall (quadruple zeta from K on) with added diffuse functions, and with no counterpoise correction. Open shells are unrestricted, and so is a singlet where that lowers it. Each species has the spin that is lowest in ωB97M-V, which is the main method. ωB97M(2) is a double hybrid.", "CCSD(T)": "On restricted Hartree–Fock orbitals, in x2c-TZVPPall, plus MP2's change on going to x2c-QZVPPall with added diffuse functions. Hf to Hg instead have cc-pwCVTZ-PP and cc-pwCVQZ-PP, with core potentials. The valence is correlated, with any shells just under it, and the rest is frozen. It isn't extrapolated to a complete basis.", "thermal_terms": "An ideal gas at 1 bar, of rigid rotors with PBE0-D3(BJ)'s unscaled harmonic vibrations. The entropy of modes under about 100 cm⁻¹ is damped by Grimme's formula. Only one conformer counts, so entropies and free energies of floppy molecules are rough. All the methods share these terms, and the spin–orbit shift.", "charges_and_bond_orders": "Intrinsic charges and spin populations come from the DFT code's own form of intrinsic atomic orbitals, and bond orders are Wiberg–Mayer indices in similar orbitals.", "spin_orbit_coupling": "Only degenerate radicals' first-order lowering is counted, from their PBE0 orbitals, or for a free atom from the DFT code's built-in PBE atom."}, "check_against_measurements": "This reaction counts as unchecked, as the check had too few cases like it. On 36 measured main-group bond enthalpies (nearly all to H, halogens or alkyls, and none of them to Ga or In), ωB97M-V is off by a mean of 10 kJ/mol (3.1%), and passes the marks that were set beforehand.", "check_of_the_search": "Of 139 random reactions that were searched again, with 2.5 times the effort and other random starts, 0 of 263 species and 2 of 32 saddles came out over 4 kJ/mol lower. The largest fall in a barrier was 41 kJ/mol (13%). The reaction enthalpies moved by a mean of 0.1 kJ/mol (0.04%). That leaves out 1 whose repeat hadn't ended.", "products_less_reactants": {"enthalpy_at_298_K_kJ_per_mol": {"ωB97M-V": 215.8, "PBE0-D3(BJ)": 213.8, "r²SCAN-D4": 201.2, "ωB97M(2)": 227.4, "CCSD(T)": 220.7}, "agreement": "The 5 values agree on its sign. They span 26 kJ/mol, or 12% of ωB97M-V's.", "its_parts_kJ_per_mol": {"ωB97M-V electronic energy": 242.5, "spin–orbit shift": -10.4, "PBE0-D3(BJ) zero-point energy": -20.0, "heating to 298 K": 3.6}, "PBE0-D3(BJ)_entropy_at_298_K_J_per_mol_K": 162, "ωB97M-V_Gibbs_energy_at_1_bar_kJ_per_mol": {"298 K": 167, "500 K": 134, "700 K": 102}, "D3(BJ)_dispersion's_part_of_PBE0's_value_kJ_per_mol": 8.8}, "the_broken_bond_in_PBE0-D3(BJ)": {"ligand": "NHMe", "distances_Å": {"Se–N": 1.833}, "bond_order": 0.97, "relaxed_force_constant_N_per_m": 290, "ligand's_intrinsic_charge_e": -0.2, "ligand's_Bader_charge_e": -0.34, "electronic_energy_to_part_the_unrelaxed_fragments_kJ_per_mol": 245, "their_relaxation_afterwards_kJ_per_mol": {"the rest": 0, "the ligand": -4}}, "ceilings_on_the_rate": {"method": "A rough ceiling, as no path was searched: the equilibrium constant, times the rate at which the two products would rejoin if every collision of hard spheres 5 Å across did so, and at most kT/h. A barrier to rejoining, a change of spin or the need to line up makes the real rate lower, perhaps by powers of ten. It's the forward rate alone, in the high-pressure limit, so a small molecule at a reactor's pressure can be far slower, and a surface far faster. The rates aren't checked against measurements, and an error of 10 kJ/mol changes one 8-fold at 300 °C. The methods share their entropies, whose error can be tenfold too, and isn't in the spread.", "200 °C": {"log10_of_the_rate_per_s": {"ωB97M-V": -5.4, "PBE0-D3(BJ)": -5.2, "r²SCAN-D4": -3.8, "ωB97M(2)": -6.7, "CCSD(T)": -5.9}, "spread_across_methods_in_powers_of_ten": 2.9, "in_ωB97M-V": {"set_by": "the products' parting", "ΔH_kJ_per_mol": 215, "log10_of_the_prefactor_of_exp(−ΔH/RT)_per_s": 18.4}}, "300 °C": {"log10_of_the_rate_per_s": {"ωB97M-V": -1.3, "PBE0-D3(BJ)": -1.1, "r²SCAN-D4": 0.0, "ωB97M(2)": -2.3, "CCSD(T)": -1.7}, "spread_across_methods_in_powers_of_ten": 2.4, "in_ωB97M-V": {"set_by": "the products' parting", "ΔH_kJ_per_mol": 215, "log10_of_the_prefactor_of_exp(−ΔH/RT)_per_s": 18.3}}, "400 °C": {"log10_of_the_rate_per_s": {"ωB97M-V": 1.6, "PBE0-D3(BJ)": 1.8, "r²SCAN-D4": 2.7, "ωB97M(2)": 0.7, "CCSD(T)": 1.2}, "spread_across_methods_in_powers_of_ten": 2.0, "in_ωB97M-V": {"set_by": "the products' parting", "ΔH_kJ_per_mol": 214, "log10_of_the_prefactor_of_exp(−ΔH/RT)_per_s": 18.2}}}, "species": [{"species": "SeMe(NHMe)", "name": "methyl(methylamido)selenium", "formula": "C2H7NSe", "spin": "singlet", "starts_relaxed": {"by the learned potential": 24, "by DFT, until clearly higher": 2}, "in_PBE0-D3(BJ)": {"bonds_to_the_centre": [{"ligand": "Me", "count": 1, "distances_Å": {"Se–C": 1.95}, "bond_order": 0.97, "relaxed_force_constant_N_per_m": 244, "ligand's_intrinsic_charge_e": -0.1}, {"ligand": "NHMe", "count": 1, "distances_Å": {"Se–N": 1.833}, "bond_order": 0.97, "relaxed_force_constant_N_per_m": 290, "ligand's_intrinsic_charge_e": -0.2}], "angles_degrees": {"C–Se–N": [103]}, "centre's_charge_e": {"intrinsic": 0.3, "Bader": 0.46}, "dipole_moment_D": 2.09, "highest_filled_level_eV": -6.21, "orbital_gap_eV": 5.94, "zero_point_energy_kJ_per_mol": 240.8, "entropy_at_298_K_J_per_mol_K": 337, "strongest_harmonic_infrared_bands_[cm⁻¹,km/mol]": [[559, 73], [766, 30], [890, 24], [2999, 60], [3077, 32]], "atoms_Å": "Se 0.000 0.000 0.000; C -0.509 1.204 1.447; H -0.216 2.229 1.226; H 0.039 0.860 2.325; H -1.577 1.140 1.642; C -0.692 2.003 -1.832; N -0.966 0.641 -1.420; H -1.268 2.222 -2.735; H 0.367 2.095 -2.075; H -0.938 2.764 -1.080; H -1.951 0.482 -1.265"}}, {"species": "SeMe", "name": "methylselenium", "formula": "CH3Se", "spin": "doublet", "⟨S²⟩_in_ωB97M-V": 0.753, "starts_relaxed": {"by the learned potential": 16, "by DFT, until clearly higher": 3}, "in_PBE0-D3(BJ)": {"bonds_to_the_centre": [{"ligand": "Me", "count": 1, "distances_Å": {"Se–C": 1.932}, "bond_order": 1.06, "relaxed_force_constant_N_per_m": 264, "ligand's_intrinsic_charge_e": -0.04}], "centre's_charge_e": {"intrinsic": 0.04, "Bader": 0.06}, "centre's_intrinsic_spin_population": 0.99, "dipole_moment_D": 1.49, "highest_filled_level_eV": -6.3, "orbital_gap_eV": 2.54, "zero_point_energy_kJ_per_mol": 92.3, "entropy_at_298_K_J_per_mol_K": 254, "strongest_harmonic_infrared_bands_[cm⁻¹,km/mol]": [[520, 29], [1366, 6], [1459, 12], [3056, 5], [3144, 7]], "atoms_Å": "Se 0.000 0.000 0.000; C -0.362 -0.458 -1.841; H -1.317 -0.046 -2.160; H 0.434 0.002 -2.432; H -0.327 -1.535 -1.984"}}, {"species": "NHMe", "name": "methylaminyl radical", "formula": "CH4N", "smiles": "C[NH]", "spin": "doublet", "⟨S²⟩_in_ωB97M-V": 0.754}], "run_times": ["search over shapes, conformers and spins, with the learned potential OrbMol-v2, 3 runs (5 to 11 atoms): 15 to 51 s each on 4 vCPUs (AMD EPYC).", "PBE0-D3(BJ) relaxations and vibrations, in the DFT code, 3 runs (5 to 11 atoms): 23 to 126 s each on 4 vCPUs (AMD EPYC).", "single points in four functionals, with PBE0's charges and bond orders, in the DFT code, 3 runs (5 to 11 atoms): 20 to 87 s each on 4 vCPUs (AMD EPYC).", "CCSD(T) in a triple-zeta basis, and MP2 in a quadruple-zeta one, in the DFT code (11 atoms): 24 s on 16 vCPUs (AMD EPYC).", "CCSD(T) in a triple-zeta basis, and MP2 in a quadruple-zeta one, in the DFT code, 2 runs (5 to 6 atoms): 11 to 53 s each on 4 vCPUs (AMD EPYC).", "PBE0-D3(BJ) single points of the two unrelaxed fragments, in the DFT code (5 atoms): 12 s on 4 vCPUs (AMD EPYC)."]}